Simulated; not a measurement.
{"formula": "BaSr12Ca5", "space_group": "C2/m", "property": "electric field gradients and quadrupole couplings", "method": {"name": "r²SCAN", "program": "dft", "known_error": "In our tests on 74 crystals, none a known magnet or with a U, 83 quadrupole couplings lay typically 10% from the measured ones, but small ones can be far off, and in four salts with nearly degenerate d orbitals Fe's Mössbauer splittings were mostly 1.6 to 3 times too large."}, "caution": "Some of these results are doubtful; see the notes after them.", "structure": {"cell": {"a": 7.335, "b": 12.654, "c": 20.88, "beta": 97.01}, "sites": [["Ba", "2a", 0, 0, 0], ["Sr", "4i", 0.1141, 0, 0.3375], ["Sr", "4i", 0.2815, 0, 0.8334], ["Sr", "8j", 0.1143, 0.3334, 0.339], ["Sr", "8j", 0.2268, 0.1694, 0.1667], ["Ca", "2d", 0, 0.5, 0.5], ["Ca", "4g", 0, 0.3333, 0], ["Ca", "4h", 0, 0.1659, 0.5]], "relaxed_in": "r²SCAN", "starting_structure": "a calculated one from the Alexandria database"}, "values": {"sites": null}, "ground_state": {"method": "r²SCAN", "program": "dft", "energy_above_hull_meV_per_atom": 19, "magnetic_order": "ferromagnetic", "kind_of_order_is_decided_in_this_method": false}, "notes_on_the_results": {"notes": ["The run for the nuclei lost most of the crystal's weak moments, so its values aren't those of the magnetic state.", "The gradients are for atoms at rest. Vzz is the tensor's principal value of largest size, in 10²¹ V/m², and η its asymmetry. C_Q is the size of eQVzz/h, for ¹³⁷Ba, which has spin 3/2 and Q = +236 mb (Stone, IAEA, INDC(NDS)-0833, 2021). A site's number counts its element's sites in the structure's order. None is given as a value, since a gradient at Ba didn't settle.", "The gradient at Ba didn't settle, since its Vzz of about +0.87 changes by 0.50 on a coarser mesh of k-points.", "Vzz at other sites: Sr1 −0.18, Sr2 −1.15, Sr3 −0.83, Sr4 −1.15, Ca1 +0.30, Ca2 −0.36, Ca3 +0.30. Vzz at Sr and Ca is unsure, since it changes much with the k-points.", "At another element's site that isn't called unsure, a coarser mesh of k-points may change the gradient by up to a quarter, or by 0.04 × 10²¹ V/m² where it is small.", "The remaining notes are on the crystal's structure and ground state.", "The magnetic order is undecided, since a rougher run with opposed spins, which are slight within the atomic spheres, ended near or below parallel spins and wasn't followed up. DFT often gives a metal weak moments that the real one lacks, so this one's may not be real."]}, "run_times": {"this_property": ["r²SCAN single point with electric field gradients, 2 runs (18 atoms, spin-polarised): 15 min (225 k-points) and 29 min (96 k-points) on 16 vCPUs (AMD EPYC)."]}}